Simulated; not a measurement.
{"series": "dissociative adsorption, as the site changes (reaction: SiHCl₃(g) → SiHCl₂* + Cl*; crystal: Si; face: (001)-2×1 with rebonded SB steps; cover of the other sites: H)", "what_changes": "the site", "about": "These values are gathered from the members' own records, and the series may have further members that aren't given here. A pair of members is compared in the methods that have both. The methods disagree on it if two put it in opposite orders, each by more than any stated margin, and it's otherwise too close to tell if one is within that margin. Signs are counted likewise. A percentage is null where the mean size is within the margin. Agreement between methods doesn't show that they're right.", "quantities": [{"quantity": "the barrier from the lowest earlier minimum on the surface to the saddle, in eV", "methods_and_checks": [{"for": ["at the two atoms of the upper terrace's last dimer (bare Si and bare Si)"], "about": "Plane-wave PAW DFT on slabs in the DFT code, with no zero-point terms. A learned potential proposed the structures, r²SCAN+rVV10 converged them, and any other method is a single point on those. This sort of step missed our check against measurements. Against 3 measured activation energies of hydrides' and HCl's sticking on Si(001) and Ge(001), with zero-point terms added and the lowest of our mechanisms for each, r²SCAN+rVV10 was off by 0.33 eV on average (98% of their mean size), and too low in each. On the same structures the error was 0.26 eV (77%) in HSE06-D3(BJ), 0.21 eV (62%) in rev-vdW-DF2, 0.19 eV (57%) in RPBE. An apparent activation energy of sticking is only a rough measure of the saddle's energy from the gas. RPBE has no dispersion term, so can put a state that dispersion binds, as it does a large adsorbed molecule, far too high. The methods' agreement is therefore also counted without it. A value “on a cluster” is a hybrid's on the slab, corrected to the named method on a cluster that is cut from it, and so isn't independent of that hybrid's."}, {"for": ["at two neighbouring rebonded atoms at a step's foot (bare Si and bare Si)"], "about": "Plane-wave PAW DFT on slabs in the DFT code, with no zero-point terms. A learned potential proposed the structures, r²SCAN+rVV10 converged them, and any other method is a single point on those. This sort of step missed our check against measurements. Against 3 measured activation energies of hydrides' and HCl's sticking on Si(001) and Ge(001), with zero-point terms added and the lowest of our mechanisms for each, r²SCAN+rVV10 was off by 0.33 eV on average (98% of their mean size), and too low in each. On the same structures the error was 0.26 eV (77%) in HSE06-D3(BJ), 0.21 eV (62%) in rev-vdW-DF2, 0.19 eV (57%) in RPBE. An apparent activation energy of sticking is only a rough measure of the saddle's energy from the gas. RPBE has no dispersion term, so can put a state that dispersion binds, as it does a large adsorbed molecule, far too high. The methods' agreement is therefore also counted without it."}], "members": [{"member": "at the two atoms of the upper terrace's last dimer (bare Si and bare Si)", "note": "Its own record lists a doubt. In one of its states a bare dimer is flat, and the methods disagree on what that costs.", "r²SCAN+rVV10": 0.25, "HSE06-D3(BJ)": 0.23, "rev-vdW-DF2": 0.2, "RPBE": 0.17}, {"member": "at two neighbouring rebonded atoms at a step's foot (bare Si and bare Si)", "note": "Its own record lists a doubt.", "r²SCAN+rVV10": 0.4, "HSE06-D3(BJ)": 0.34, "rev-vdW-DF2": 0.15, "RPBE": 0.2}], "agreement": {"margin": 0.03, "all methods but RPBE": {"on_each_member's_sign": {"agree": 2, "disagree": 0}, "on_each_pair's_order": {"agree": 0, "disagree": 1}}, "all methods": {"on_each_member's_sign": {"agree": 2, "disagree": 0}, "on_each_pair's_order": {"agree": 0, "disagree": 1}}, "HSE06-D3(BJ) against r²SCAN+rVV10": {"on_each_member's_sign": {"agree": 2, "disagree": 0}, "on_each_pair's_order": {"agree": 1, "disagree": 0}, "mean_difference": -0.04, "mean_absolute_difference_as_percent_of_the_mean_size": 12.3, "mean_absolute_difference_in_changes_between_members_as_percent_of_their_mean_size": 26.7}, "rev-vdW-DF2 against r²SCAN+rVV10": {"on_each_member's_sign": {"agree": 2, "disagree": 0}, "on_each_pair's_order": {"agree": 0, "disagree": 1}, "mean_difference": -0.15, "mean_absolute_difference_as_percent_of_the_mean_size": 46.2, "mean_absolute_difference_in_changes_between_members_as_percent_of_their_mean_size": 133.3}, "RPBE against r²SCAN+rVV10": {"on_each_member's_sign": {"agree": 2, "disagree": 0}, "on_each_pair's_order": {"agree": 0, "disagree": 0, "too_close_to_tell": 1}, "mean_difference": -0.14, "mean_absolute_difference_as_percent_of_the_mean_size": 43.1, "mean_absolute_difference_in_changes_between_members_as_percent_of_their_mean_size": 80.0}}}, {"quantity": "the largest rise on the whole way from the reactants to the products, any desorption included, in eV", "methods_and_checks": [{"for": ["at the two atoms of the upper terrace's last dimer (bare Si and bare Si)"], "about": "Plane-wave PAW DFT on slabs in the DFT code, with no zero-point terms. A learned potential proposed the structures, r²SCAN+rVV10 converged them, and any other method is a single point on those. This sort of step missed our check against measurements. Against 3 measured activation energies of hydrides' and HCl's sticking on Si(001) and Ge(001), with zero-point terms added and the lowest of our mechanisms for each, r²SCAN+rVV10 was off by 0.33 eV on average (98% of their mean size), and too low in each. On the same structures the error was 0.26 eV (77%) in HSE06-D3(BJ), 0.21 eV (62%) in rev-vdW-DF2, 0.19 eV (57%) in RPBE. An apparent activation energy of sticking is only a rough measure of the saddle's energy from the gas. RPBE has no dispersion term, so can put a state that dispersion binds, as it does a large adsorbed molecule, far too high. The methods' agreement is therefore also counted without it. A value “on a cluster” is a hybrid's on the slab, corrected to the named method on a cluster that is cut from it, and so isn't independent of that hybrid's."}, {"for": ["at two neighbouring rebonded atoms at a step's foot (bare Si and bare Si)"], "about": "Plane-wave PAW DFT on slabs in the DFT code, with no zero-point terms. A learned potential proposed the structures, r²SCAN+rVV10 converged them, and any other method is a single point on those. This sort of step missed our check against measurements. Against 3 measured activation energies of hydrides' and HCl's sticking on Si(001) and Ge(001), with zero-point terms added and the lowest of our mechanisms for each, r²SCAN+rVV10 was off by 0.33 eV on average (98% of their mean size), and too low in each. On the same structures the error was 0.26 eV (77%) in HSE06-D3(BJ), 0.21 eV (62%) in rev-vdW-DF2, 0.19 eV (57%) in RPBE. An apparent activation energy of sticking is only a rough measure of the saddle's energy from the gas. RPBE has no dispersion term, so can put a state that dispersion binds, as it does a large adsorbed molecule, far too high. The methods' agreement is therefore also counted without it."}], "members": [{"member": "at the two atoms of the upper terrace's last dimer (bare Si and bare Si)", "note": "Its own record lists a doubt. In one of its states a bare dimer is flat, and the methods disagree on what that costs.", "r²SCAN+rVV10": 0.25, "HSE06-D3(BJ)": 0.23, "rev-vdW-DF2": 0.2, "RPBE": 0.43}, {"member": "at two neighbouring rebonded atoms at a step's foot (bare Si and bare Si)", "note": "Its own record lists a doubt.", "r²SCAN+rVV10": 0.4, "HSE06-D3(BJ)": 0.34, "rev-vdW-DF2": 0.15, "RPBE": 0.45}], "agreement": {"margin": 0.03, "all methods but RPBE": {"on_each_member's_sign": {"agree": 2, "disagree": 0}, "on_each_pair's_order": {"agree": 0, "disagree": 1}}, "all methods": {"on_each_member's_sign": {"agree": 2, "disagree": 0}, "on_each_pair's_order": {"agree": 0, "disagree": 1}}, "HSE06-D3(BJ) against r²SCAN+rVV10": {"on_each_member's_sign": {"agree": 2, "disagree": 0}, "on_each_pair's_order": {"agree": 1, "disagree": 0}, "mean_difference": -0.04, "mean_absolute_difference_as_percent_of_the_mean_size": 12.3, "mean_absolute_difference_in_changes_between_members_as_percent_of_their_mean_size": 26.7}, "rev-vdW-DF2 against r²SCAN+rVV10": {"on_each_member's_sign": {"agree": 2, "disagree": 0}, "on_each_pair's_order": {"agree": 0, "disagree": 1}, "mean_difference": -0.15, "mean_absolute_difference_as_percent_of_the_mean_size": 46.2, "mean_absolute_difference_in_changes_between_members_as_percent_of_their_mean_size": 133.3}, "RPBE against r²SCAN+rVV10": {"on_each_member's_sign": {"agree": 2, "disagree": 0}, "on_each_pair's_order": {"agree": 0, "disagree": 0, "too_close_to_tell": 1}, "mean_difference": 0.115, "mean_absolute_difference_as_percent_of_the_mean_size": 35.4, "mean_absolute_difference_in_changes_between_members_as_percent_of_their_mean_size": 86.7}}}, {"quantity": "the saddle's energy from the gas, in eV", "methods_and_checks": [{"for": ["at the two atoms of the upper terrace's last dimer (bare Si and bare Si)"], "about": "Plane-wave PAW DFT on slabs in the DFT code, with no zero-point terms. A learned potential proposed the structures, r²SCAN+rVV10 converged them, and any other method is a single point on those. This sort of step missed our check against measurements. Against 3 measured activation energies of hydrides' and HCl's sticking on Si(001) and Ge(001), with zero-point terms added and the lowest of our mechanisms for each, r²SCAN+rVV10 was off by 0.33 eV on average (98% of their mean size), and too low in each. On the same structures the error was 0.26 eV (77%) in HSE06-D3(BJ), 0.21 eV (62%) in rev-vdW-DF2, 0.19 eV (57%) in RPBE. An apparent activation energy of sticking is only a rough measure of the saddle's energy from the gas. RPBE has no dispersion term, so can put a state that dispersion binds, as it does a large adsorbed molecule, far too high. The methods' agreement is therefore also counted without it. A value “on a cluster” is a hybrid's on the slab, corrected to the named method on a cluster that is cut from it, and so isn't independent of that hybrid's."}, {"for": ["at two neighbouring rebonded atoms at a step's foot (bare Si and bare Si)"], "about": "Plane-wave PAW DFT on slabs in the DFT code, with no zero-point terms. A learned potential proposed the structures, r²SCAN+rVV10 converged them, and any other method is a single point on those. This sort of step missed our check against measurements. Against 3 measured activation energies of hydrides' and HCl's sticking on Si(001) and Ge(001), with zero-point terms added and the lowest of our mechanisms for each, r²SCAN+rVV10 was off by 0.33 eV on average (98% of their mean size), and too low in each. On the same structures the error was 0.26 eV (77%) in HSE06-D3(BJ), 0.21 eV (62%) in rev-vdW-DF2, 0.19 eV (57%) in RPBE. An apparent activation energy of sticking is only a rough measure of the saddle's energy from the gas. RPBE has no dispersion term, so can put a state that dispersion binds, as it does a large adsorbed molecule, far too high. The methods' agreement is therefore also counted without it."}], "members": [{"member": "at the two atoms of the upper terrace's last dimer (bare Si and bare Si)", "note": "Its own record lists a doubt. In one of its states a bare dimer is flat, and the methods disagree on what that costs.", "r²SCAN+rVV10": -0.08, "HSE06-D3(BJ)": -0.27, "rev-vdW-DF2": -0.12, "RPBE": 0.43, "ωB97M-V on a cluster": -0.23}, {"member": "at two neighbouring rebonded atoms at a step's foot (bare Si and bare Si)", "note": "Its own record lists a doubt.", "r²SCAN+rVV10": 0.01, "HSE06-D3(BJ)": -0.24, "rev-vdW-DF2": -0.26, "RPBE": 0.45}], "agreement": {"margin": 0.03, "all methods but RPBE and ωB97M-V on a cluster": {"on_each_member's_sign": {"agree": 1, "disagree": 0, "too_close_to_tell": 1}, "on_each_pair's_order": {"agree": 0, "disagree": 1}}, "all methods": {"on_each_member's_sign": {"agree": 0, "disagree": 2}, "on_each_pair's_order": {"agree": 0, "disagree": 1}}, "HSE06-D3(BJ) against r²SCAN+rVV10": {"on_each_member's_sign": {"agree": 1, "disagree": 0, "too_close_to_tell": 1}, "on_each_pair's_order": {"agree": 0, "disagree": 0, "too_close_to_tell": 1}, "mean_difference": -0.22, "mean_absolute_difference_as_percent_of_the_mean_size": 488.9, "mean_absolute_difference_in_changes_between_members_as_percent_of_their_mean_size": 66.7}, "rev-vdW-DF2 against r²SCAN+rVV10": {"on_each_member's_sign": {"agree": 1, "disagree": 0, "too_close_to_tell": 1}, "on_each_pair's_order": {"agree": 0, "disagree": 1}, "mean_difference": -0.155, "mean_absolute_difference_as_percent_of_the_mean_size": 344.4, "mean_absolute_difference_in_changes_between_members_as_percent_of_their_mean_size": 255.6}, "RPBE against r²SCAN+rVV10": {"on_each_member's_sign": {"agree": 0, "disagree": 1, "too_close_to_tell": 1}, "on_each_pair's_order": {"agree": 0, "disagree": 0, "too_close_to_tell": 1}, "mean_difference": 0.475, "mean_absolute_difference_as_percent_of_the_mean_size": 1055.6, "mean_absolute_difference_in_changes_between_members_as_percent_of_their_mean_size": 77.8}}}, {"quantity": "the adsorption energy, in eV", "methods_and_checks": [{"for": ["at the two atoms of the upper terrace's last dimer (bare Si and bare Si)"], "about": "Plane-wave PAW DFT on slabs in the DFT code, with no zero-point terms. A learned potential proposed the structures, r²SCAN+rVV10 converged them, and any other method is a single point on those. This sort of step missed our check against measurements. Against 3 measured activation energies of hydrides' and HCl's sticking on Si(001) and Ge(001), with zero-point terms added and the lowest of our mechanisms for each, r²SCAN+rVV10 was off by 0.33 eV on average (98% of their mean size), and too low in each. On the same structures the error was 0.26 eV (77%) in HSE06-D3(BJ), 0.21 eV (62%) in rev-vdW-DF2, 0.19 eV (57%) in RPBE. An apparent activation energy of sticking is only a rough measure of the saddle's energy from the gas. RPBE has no dispersion term, so can put a state that dispersion binds, as it does a large adsorbed molecule, far too high. The methods' agreement is therefore also counted without it. A value “on a cluster” is a hybrid's on the slab, corrected to the named method on a cluster that is cut from it, and so isn't independent of that hybrid's."}, {"for": ["at two neighbouring rebonded atoms at a step's foot (bare Si and bare Si)"], "about": "Plane-wave PAW DFT on slabs in the DFT code, with no zero-point terms. A learned potential proposed the structures, r²SCAN+rVV10 converged them, and any other method is a single point on those. This sort of step missed our check against measurements. Against 3 measured activation energies of hydrides' and HCl's sticking on Si(001) and Ge(001), with zero-point terms added and the lowest of our mechanisms for each, r²SCAN+rVV10 was off by 0.33 eV on average (98% of their mean size), and too low in each. On the same structures the error was 0.26 eV (77%) in HSE06-D3(BJ), 0.21 eV (62%) in rev-vdW-DF2, 0.19 eV (57%) in RPBE. An apparent activation energy of sticking is only a rough measure of the saddle's energy from the gas. RPBE has no dispersion term, so can put a state that dispersion binds, as it does a large adsorbed molecule, far too high. The methods' agreement is therefore also counted without it."}], "members": [{"member": "at the two atoms of the upper terrace's last dimer (bare Si and bare Si)", "note": "Its own record lists a doubt. In one of its states a bare dimer is flat, and the methods disagree on what that costs.", "r²SCAN+rVV10": -0.34, "HSE06-D3(BJ)": -0.5, "rev-vdW-DF2": -0.32, "RPBE": 0.26}, {"member": "at two neighbouring rebonded atoms at a step's foot (bare Si and bare Si)", "note": "Its own record lists a doubt.", "r²SCAN+rVV10": -0.39, "HSE06-D3(BJ)": -0.58, "rev-vdW-DF2": -0.41, "RPBE": 0.24}], "agreement": {"margin": 0.03, "all methods but RPBE": {"on_each_member's_sign": {"agree": 2, "disagree": 0}, "on_each_pair's_order": {"agree": 1, "disagree": 0}}, "all methods": {"on_each_member's_sign": {"agree": 0, "disagree": 2}, "on_each_pair's_order": {"agree": 0, "disagree": 0, "too_close_to_tell": 1}}, "HSE06-D3(BJ) against r²SCAN+rVV10": {"on_each_member's_sign": {"agree": 2, "disagree": 0}, "on_each_pair's_order": {"agree": 1, "disagree": 0}, "mean_difference": -0.175, "mean_absolute_difference_as_percent_of_the_mean_size": 47.9, "mean_absolute_difference_in_changes_between_members_as_percent_of_their_mean_size": 60.0}, "rev-vdW-DF2 against r²SCAN+rVV10": {"on_each_member's_sign": {"agree": 2, "disagree": 0}, "on_each_pair's_order": {"agree": 1, "disagree": 0}, "mean_difference": 0.0, "mean_absolute_difference_as_percent_of_the_mean_size": 5.5, "mean_absolute_difference_in_changes_between_members_as_percent_of_their_mean_size": 80.0}, "RPBE against r²SCAN+rVV10": {"on_each_member's_sign": {"agree": 0, "disagree": 2}, "on_each_pair's_order": {"agree": 0, "disagree": 0, "too_close_to_tell": 1}, "mean_difference": 0.615, "mean_absolute_difference_as_percent_of_the_mean_size": 168.5, "mean_absolute_difference_in_changes_between_members_as_percent_of_their_mean_size": 60.0}}}, {"quantity": "the reaction energy, in eV", "methods_and_checks": [{"for": ["at the two atoms of the upper terrace's last dimer (bare Si and bare Si)"], "about": "Plane-wave PAW DFT on slabs in the DFT code, with no zero-point terms. A learned potential proposed the structures, r²SCAN+rVV10 converged them, and any other method is a single point on those. This sort of step missed our check against measurements. Against 3 measured activation energies of hydrides' and HCl's sticking on Si(001) and Ge(001), with zero-point terms added and the lowest of our mechanisms for each, r²SCAN+rVV10 was off by 0.33 eV on average (98% of their mean size), and too low in each. On the same structures the error was 0.26 eV (77%) in HSE06-D3(BJ), 0.21 eV (62%) in rev-vdW-DF2, 0.19 eV (57%) in RPBE. An apparent activation energy of sticking is only a rough measure of the saddle's energy from the gas. RPBE has no dispersion term, so can put a state that dispersion binds, as it does a large adsorbed molecule, far too high. The methods' agreement is therefore also counted without it. A value “on a cluster” is a hybrid's on the slab, corrected to the named method on a cluster that is cut from it, and so isn't independent of that hybrid's."}, {"for": ["at two neighbouring rebonded atoms at a step's foot (bare Si and bare Si)"], "about": "Plane-wave PAW DFT on slabs in the DFT code, with no zero-point terms. A learned potential proposed the structures, r²SCAN+rVV10 converged them, and any other method is a single point on those. This sort of step missed our check against measurements. Against 3 measured activation energies of hydrides' and HCl's sticking on Si(001) and Ge(001), with zero-point terms added and the lowest of our mechanisms for each, r²SCAN+rVV10 was off by 0.33 eV on average (98% of their mean size), and too low in each. On the same structures the error was 0.26 eV (77%) in HSE06-D3(BJ), 0.21 eV (62%) in rev-vdW-DF2, 0.19 eV (57%) in RPBE. An apparent activation energy of sticking is only a rough measure of the saddle's energy from the gas. RPBE has no dispersion term, so can put a state that dispersion binds, as it does a large adsorbed molecule, far too high. The methods' agreement is therefore also counted without it."}], "members": [{"member": "at the two atoms of the upper terrace's last dimer (bare Si and bare Si)", "note": "Its own record lists a doubt. In one of its states a bare dimer is flat, and the methods disagree on what that costs.", "r²SCAN+rVV10": -2.33, "HSE06-D3(BJ)": -2.53, "rev-vdW-DF2": -2.22, "RPBE": -1.68, "ωB97M-V on a cluster": -2.49}, {"member": "at two neighbouring rebonded atoms at a step's foot (bare Si and bare Si)", "note": "Its own record lists a doubt.", "r²SCAN+rVV10": -2.64, "HSE06-D3(BJ)": -2.9, "rev-vdW-DF2": -2.69, "RPBE": -1.91}], "agreement": {"margin": 0.03, "all methods but RPBE and ωB97M-V on a cluster": {"on_each_member's_sign": {"agree": 2, "disagree": 0}, "on_each_pair's_order": {"agree": 1, "disagree": 0}}, "all methods": {"on_each_member's_sign": {"agree": 2, "disagree": 0}, "on_each_pair's_order": {"agree": 1, "disagree": 0}}, "HSE06-D3(BJ) against r²SCAN+rVV10": {"on_each_member's_sign": {"agree": 2, "disagree": 0}, "on_each_pair's_order": {"agree": 1, "disagree": 0}, "mean_difference": -0.23, "mean_absolute_difference_as_percent_of_the_mean_size": 9.3, "mean_absolute_difference_in_changes_between_members_as_percent_of_their_mean_size": 19.4}, "rev-vdW-DF2 against r²SCAN+rVV10": {"on_each_member's_sign": {"agree": 2, "disagree": 0}, "on_each_pair's_order": {"agree": 1, "disagree": 0}, "mean_difference": 0.03, "mean_absolute_difference_as_percent_of_the_mean_size": 3.2, "mean_absolute_difference_in_changes_between_members_as_percent_of_their_mean_size": 51.6}, "RPBE against r²SCAN+rVV10": {"on_each_member's_sign": {"agree": 2, "disagree": 0}, "on_each_pair's_order": {"agree": 1, "disagree": 0}, "mean_difference": 0.69, "mean_absolute_difference_as_percent_of_the_mean_size": 27.8, "mean_absolute_difference_in_changes_between_members_as_percent_of_their_mean_size": 25.8}}}]}